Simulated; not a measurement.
{"formula": "LiH4IO6·H2O", "space_group": "P-1", "property": "infrared spectrum", "method": {"name": "r²SCAN+rVV10, from the harmonic vibrations at Γ and the Born charges, with the response to a field in r²SCAN", "program": "dft", "known_error": "In our tests of r²SCAN on 200 measured infrared and Raman lines of 41 crystals, half of the frequencies were within 1.6% and nine in ten within 7%, soft ones worst, but no intensity was compared with a measurement."}, "notes": ["By symmetry, the optical modes are 45Ag, seen in Raman spectra alone; and 42Au, seen in infrared spectra alone.", "Only a few kinds of bond are examined in naming a mode's motion, so it may also stretch others.", "The lines are at their harmonic, transverse frequencies. Stability away from Γ wasn't calculated. Intensities are areas, averaged over directions and for a mole of the formula as it's written. A relative one has the largest as 100, and is null where symmetry forbids the line. Only the main shares of the kinetic energy are given.", "Harmonic stretches of bonds to H lie several per cent above the real ones.", "The values leave out spin–orbit coupling.", "The remaining notes are on the crystal's structure and ground state.", "The gap in r²SCAN+rVV10 is typically 20 to 30% too narrow, by our tests."], "values": {"infrared_active_lines": 42, "strongest_line_cm-1": 3139, "its_intensity_km_per_mol": 4275, "total_intensity_km_per_mol": 17972, "highest_polar_longitudinal_frequency_cm-1": 3700, "lines": [{"frequency_cm-1": 68, "symmetry": "Ag", "relative_intensity": null, "raman_active": true, "kinetic_energy": "O 51%, I 45%", "motion": "shifts H₄IO₆ groups"}, {"frequency_cm-1": 76, "symmetry": "Ag", "relative_intensity": null, "raman_active": true, "kinetic_energy": "I 50%, O 49%", "motion": "shifts H₄IO₆ groups"}, {"frequency_cm-1": 97, "symmetry": "Au", "relative_intensity": 0, "raman_active": false, "kinetic_energy": "O 95%", "motion": "turns H₄IO₆ groups"}, {"frequency_cm-1": 100, "symmetry": "Ag", "relative_intensity": null, "raman_active": true, "kinetic_energy": "O 52%, I 45%", "motion": "shifts H₄IO₆ groups"}, {"frequency_cm-1": 140, "symmetry": "Ag", "relative_intensity": null, "raman_active": true, "kinetic_energy": "O 69%, I 28%"}, {"frequency_cm-1": 140, "symmetry": "Au", "relative_intensity": 2, "raman_active": false, "kinetic_energy": "O 79%"}, {"frequency_cm-1": 154, "symmetry": "Ag", "relative_intensity": null, "raman_active": true, "kinetic_energy": "O 77%"}, {"frequency_cm-1": 170, "symmetry": "Au", "relative_intensity": 0, "raman_active": false, "kinetic_energy": "O 76%"}, {"frequency_cm-1": 173, "symmetry": "Ag", "relative_intensity": null, "raman_active": true, "kinetic_energy": "O 84%"}, {"frequency_cm-1": 173, "symmetry": "Au", "relative_intensity": 0, "raman_active": false, "kinetic_energy": "O 72%, Li 18%"}, {"frequency_cm-1": 197, "symmetry": "Ag", "relative_intensity": null, "raman_active": true, "kinetic_energy": "O 78%"}, {"frequency_cm-1": 204, "symmetry": "Ag", "relative_intensity": null, "raman_active": true, "kinetic_energy": "O 87%"}, {"frequency_cm-1": 205, "symmetry": "Au", "relative_intensity": 2, "raman_active": false, "kinetic_energy": "O 85%"}, {"frequency_cm-1": 213, "symmetry": "Au", "relative_intensity": 0, "raman_active": false, "kinetic_energy": "O 78%"}, {"frequency_cm-1": 232, "symmetry": "Au", "relative_intensity": 0, "raman_active": false, "kinetic_energy": "O 90%", "motion": "bends H₄IO₆ groups"}, {"frequency_cm-1": 232, "symmetry": "Ag", "relative_intensity": null, "raman_active": true, "kinetic_energy": "O 86%", "motion": "bends H₄IO₆ groups"}, {"frequency_cm-1": 238, "symmetry": "Ag", "relative_intensity": null, "raman_active": true, "kinetic_energy": "O 88%", "motion": "bends H₄IO₆ groups"}, {"frequency_cm-1": 259, "symmetry": "Au", "relative_intensity": 0, "raman_active": false, "kinetic_energy": "O 92%", "motion": "bends H₄IO₆ groups"}, {"frequency_cm-1": 260, "symmetry": "Ag", "relative_intensity": null, "raman_active": true, "kinetic_energy": "O 78%", "motion": "bends H₄IO₆ groups"}, {"frequency_cm-1": 286, "symmetry": "Au", "relative_intensity": 4, "raman_active": false, "kinetic_energy": "O 50%, Li 37%"}, {"frequency_cm-1": 287, "symmetry": "Ag", "relative_intensity": null, "raman_active": true, "kinetic_energy": "Li 47%, O 46%"}, {"frequency_cm-1": 297, "symmetry": "Ag", "relative_intensity": null, "raman_active": true, "kinetic_energy": "O 67%, Li 24%", "motion": "shifts H₂O groups"}, {"frequency_cm-1": 299, "symmetry": "Au", "relative_intensity": 3, "raman_active": false, "kinetic_energy": "O 74%", "motion": "bends H₄IO₆ groups"}, {"frequency_cm-1": 329, "symmetry": "Au", "relative_intensity": 2, "raman_active": false, "kinetic_energy": "O 91%", "motion": "bends H₄IO₆ groups"}, {"frequency_cm-1": 332, "symmetry": "Ag", "relative_intensity": null, "raman_active": true, "kinetic_energy": "O 62%, Li 18%", "motion": "bends H₄IO₆ groups"}, {"frequency_cm-1": 334, "symmetry": "Ag", "relative_intensity": null, "raman_active": true, "kinetic_energy": "O 83%", "motion": "bends H₄IO₆ groups"}, {"frequency_cm-1": 361, "symmetry": "Au", "relative_intensity": 9, "raman_active": false, "kinetic_energy": "O 68%, I 17%", "motion": "bends H₄IO₆ groups"}, {"frequency_cm-1": 372, "symmetry": "Ag", "relative_intensity": null, "raman_active": true, "kinetic_energy": "Li 48%, O 44%"}, {"frequency_cm-1": 372, "symmetry": "Au", "relative_intensity": 3, "raman_active": false, "kinetic_energy": "O 62%, I 18%", "motion": "bends H₄IO₆ groups"}, {"frequency_cm-1": 377, "symmetry": "Ag", "relative_intensity": null, "raman_active": true, "kinetic_energy": "O 75%", "motion": "bends H₄IO₆ groups"}, {"frequency_cm-1": 381, "symmetry": "Au", "relative_intensity": 6, "raman_active": false, "kinetic_energy": "Li 53%, O 41%"}, {"frequency_cm-1": 388, "symmetry": "Au", "relative_intensity": 2, "raman_active": false, "kinetic_energy": "O 56%, Li 28%", "motion": "bends H₄IO₆ groups"}, {"frequency_cm-1": 389, "symmetry": "Ag", "relative_intensity": null, "raman_active": true, "kinetic_energy": "O 83%", "motion": "bends H₄IO₆ groups"}, {"frequency_cm-1": 416, "symmetry": "Au", "relative_intensity": 2, "raman_active": false, "kinetic_energy": "O 90%", "motion": "bends H₄IO₆ groups"}, {"frequency_cm-1": 422, "symmetry": "Ag", "relative_intensity": null, "raman_active": true, "kinetic_energy": "O 78%", "motion": "bends H₄IO₆ groups"}, {"frequency_cm-1": 423, "symmetry": "Au", "relative_intensity": 0, "raman_active": false, "kinetic_energy": "O 89%", "motion": "bends H₄IO₆ groups"}, {"frequency_cm-1": 442, "symmetry": "Ag", "relative_intensity": null, "raman_active": true, "kinetic_energy": "O 86%", "motion": "bends H₄IO₆ groups"}, {"frequency_cm-1": 454, "symmetry": "Au", "relative_intensity": 2, "raman_active": false, "kinetic_energy": "Li 58%, O 28%"}, {"frequency_cm-1": 477, "symmetry": "Ag", "relative_intensity": null, "raman_active": true, "kinetic_energy": "Li 64%, O 27%"}, {"frequency_cm-1": 539, "symmetry": "Ag", "relative_intensity": null, "raman_active": true, "kinetic_energy": "H 78%, O 20%", "motion": "turns H₂O groups"}, {"frequency_cm-1": 550, "symmetry": "Au", "relative_intensity": 2, "raman_active": false, "kinetic_energy": "H 79%, O 17%"}, {"frequency_cm-1": 568, "symmetry": "Ag", "relative_intensity": null, "raman_active": true, "kinetic_energy": "H 71%, O 24%"}, {"frequency_cm-1": 582, "symmetry": "Au", "relative_intensity": 7, "raman_active": false, "kinetic_energy": "O 53%, H 41%"}, {"frequency_cm-1": 591, "symmetry": "Ag", "relative_intensity": null, "raman_active": true, "kinetic_energy": "O 84%", "motion": "stretches I–O"}, {"frequency_cm-1": 592, "symmetry": "Au", "relative_intensity": 5, "raman_active": false, "kinetic_energy": "O 66%, H 26%", "motion": "stretches I–O antisymmetrically"}, {"frequency_cm-1": 597, "symmetry": "Ag", "relative_intensity": null, "raman_active": true, "kinetic_energy": "O 76%, H 20%", "motion": "stretches I–O antisymmetrically"}, {"frequency_cm-1": 599, "symmetry": "Au", "relative_intensity": 3, "raman_active": false, "kinetic_energy": "O 82%", "motion": "stretches I–O"}, {"frequency_cm-1": 614, "symmetry": "Au", "relative_intensity": 7, "raman_active": false, "kinetic_energy": "O 78%", "motion": "stretches I–O antisymmetrically"}, {"frequency_cm-1": 614, "symmetry": "Ag", "relative_intensity": null, "raman_active": true, "kinetic_energy": "O 81%", "motion": "stretches I–O antisymmetrically"}, {"frequency_cm-1": 631, "symmetry": "Ag", "relative_intensity": null, "raman_active": true, "kinetic_energy": "O 69%, H 24%", "motion": "stretches I–O"}, {"frequency_cm-1": 637, "symmetry": "Au", "relative_intensity": 4, "raman_active": false, "kinetic_energy": "O 50%, H 44%"}, {"frequency_cm-1": 655, "symmetry": "Au", "relative_intensity": 2, "raman_active": false, "kinetic_energy": "H 70%, O 27%"}, {"frequency_cm-1": 672, "symmetry": "Ag", "relative_intensity": null, "raman_active": true, "kinetic_energy": "H 73%, O 23%", "motion": "bends H₄IO₆ groups"}, {"frequency_cm-1": 685, "symmetry": "Au", "relative_intensity": 4, "raman_active": false, "kinetic_energy": "H 87%", "motion": "turns H₂O groups"}, {"frequency_cm-1": 703, "symmetry": "Ag", "relative_intensity": null, "raman_active": true, "kinetic_energy": "H 90%", "motion": "bends H₄IO₆ groups"}, {"frequency_cm-1": 718, "symmetry": "Ag", "relative_intensity": null, "raman_active": true, "kinetic_energy": "H 90%", "motion": "bends H₄IO₆ groups"}, {"frequency_cm-1": 732, "symmetry": "Ag", "relative_intensity": null, "raman_active": true, "kinetic_energy": "O 92%", "motion": "stretches I–O"}, {"frequency_cm-1": 733, "symmetry": "Au", "relative_intensity": 2, "raman_active": false, "kinetic_energy": "H 92%", "motion": "bends H₄IO₆ groups"}, {"frequency_cm-1": 746, "symmetry": "Au", "relative_intensity": 6, "raman_active": false, "kinetic_energy": "H 77%, O 20%", "motion": "bends H₄IO₆ groups"}, {"frequency_cm-1": 770, "symmetry": "Au", "relative_intensity": 5, "raman_active": false, "kinetic_energy": "O 53%, H 43%"}, {"frequency_cm-1": 793, "symmetry": "Ag", "relative_intensity": null, "raman_active": true, "kinetic_energy": "H 85%", "motion": "turns H₂O groups"}, {"frequency_cm-1": 798, "symmetry": "Au", "relative_intensity": 10, "raman_active": false, "kinetic_energy": "O 89%", "motion": "stretches I–O"}, {"frequency_cm-1": 825, "symmetry": "Ag", "relative_intensity": null, "raman_active": true, "kinetic_energy": "O 65%, H 23%", "motion": "stretches I–O antisymmetrically"}, {"frequency_cm-1": 849, "symmetry": "Ag", "relative_intensity": null, "raman_active": true, "kinetic_energy": "H 79%, O 19%", "motion": "bends H₄IO₆ groups"}, {"frequency_cm-1": 855, "symmetry": "Au", "relative_intensity": 3, "raman_active": false, "kinetic_energy": "H 73%, O 25%", "motion": "bends H₄IO₆ groups"}, {"frequency_cm-1": 1132, "symmetry": "Au", "relative_intensity": 1, "raman_active": false, "kinetic_energy": "H 93%", "motion": "bends H₄IO₆ groups"}, {"frequency_cm-1": 1142, "symmetry": "Ag", "relative_intensity": null, "raman_active": true, "kinetic_energy": "H 93%", "motion": "bends H₄IO₆ groups"}, {"frequency_cm-1": 1193, "symmetry": "Ag", "relative_intensity": null, "raman_active": true, "kinetic_energy": "H 93%", "motion": "bends H₄IO₆ groups"}, {"frequency_cm-1": 1201, "symmetry": "Au", "relative_intensity": 2, "raman_active": false, "kinetic_energy": "H 91%", "motion": "bends H₄IO₆ groups"}, {"frequency_cm-1": 1213, "symmetry": "Au", "relative_intensity": 6, "raman_active": false, "kinetic_energy": "H 94%", "motion": "bends H₄IO₆ groups"}, {"frequency_cm-1": 1229, "symmetry": "Ag", "relative_intensity": null, "raman_active": true, "kinetic_energy": "H 93%", "motion": "bends H₄IO₆ groups"}, {"frequency_cm-1": 1252, "symmetry": "Au", "relative_intensity": 4, "raman_active": false, "kinetic_energy": "H 94%", "motion": "bends H₄IO₆ groups"}, {"frequency_cm-1": 1289, "symmetry": "Ag", "relative_intensity": null, "raman_active": true, "kinetic_energy": "H 95%", "motion": "bends H₄IO₆ groups"}, {"frequency_cm-1": 1635, "symmetry": "Ag", "relative_intensity": null, "raman_active": true, "kinetic_energy": "H 94%", "motion": "bends H₂O groups"}, {"frequency_cm-1": 1636, "symmetry": "Au", "relative_intensity": 3, "raman_active": false, "kinetic_energy": "H 94%", "motion": "bends H₂O groups"}, {"frequency_cm-1": 2925, "symmetry": "Ag", "relative_intensity": null, "raman_active": true, "kinetic_energy": "H 93%", "motion": "stretches O–H"}, {"frequency_cm-1": 2939, "symmetry": "Au", "relative_intensity": 62, "raman_active": false, "kinetic_energy": "H 93%", "motion": "stretches O–H"}, {"frequency_cm-1": 3060, "symmetry": "Ag", "relative_intensity": null, "raman_active": true, "kinetic_energy": "H 93%", "motion": "stretches O–H"}, {"frequency_cm-1": 3139, "symmetry": "Au", "relative_intensity": 100, "raman_active": false, "kinetic_energy": "H 94%", "motion": "stretches O–H"}, {"frequency_cm-1": 3271, "symmetry": "Au", "relative_intensity": 57, "raman_active": false, "kinetic_energy": "H 94%", "motion": "stretches O–H"}, {"frequency_cm-1": 3274, "symmetry": "Ag", "relative_intensity": null, "raman_active": true, "kinetic_energy": "H 94%", "motion": "stretches O–H"}, {"frequency_cm-1": 3331, "symmetry": "Au", "relative_intensity": 45, "raman_active": false, "kinetic_energy": "H 94%", "motion": "stretches O–H"}, {"frequency_cm-1": 3332, "symmetry": "Ag", "relative_intensity": null, "raman_active": true, "kinetic_energy": "H 94%", "motion": "stretches O–H"}, {"frequency_cm-1": 3419, "symmetry": "Ag", "relative_intensity": null, "raman_active": true, "kinetic_energy": "H 94%", "motion": "stretches O–H"}, {"frequency_cm-1": 3436, "symmetry": "Au", "relative_intensity": 26, "raman_active": false, "kinetic_energy": "H 95%", "motion": "stretches O–H"}, {"frequency_cm-1": 3686, "symmetry": "Au", "relative_intensity": 14, "raman_active": false, "kinetic_energy": "H 94%", "motion": "stretches O–H"}, {"frequency_cm-1": 3688, "symmetry": "Ag", "relative_intensity": null, "raman_active": true, "kinetic_energy": "H 94%", "motion": "stretches O–H"}]}, "structure": {"cell": {"a": 5.538, "b": 5.683, "c": 9.536, "alpha": 101.06, "beta": 95.65, "gamma": 114.56}, "sites": [["Li", "2i", 0.2512, 0.2321, 0.0107], ["H", "2i", 0.139, 0.9168, 0.4171], ["H", "2i", 0.1777, 0.8604, 0.1464], ["H", "2i", 0.2164, 0.7633, -0.0109], ["H", "2i", 0.2014, 0.5445, 0.2832], ["H", "2i", 0.3136, 0.9514, 0.7348], ["H", "2i", 0.4466, 0.704, 0.5609], ["I", "2i", 0.3314, 0.3879, 0.7143], ["O", "2i", 0.0611, 0.7693, 0.3251], ["O", "2i", 0.1484, 0.8754, 0.0473], ["O", "2i", 0.2786, 0.428, 0.2372], ["O", "2i", 0.3229, 0.1099, 0.8043], ["O", "2i", 0.3356, 0.5634, 0.8934], ["O", "2i", 0.335, 0.1959, 0.5393], ["O", "2i", 0.3259, 0.6719, 0.6344]], "relaxed_in": "r²SCAN+rVV10", "starting_structure": "a measured one from the Crystallography Open Database"}, "ground_state": {"method": "r²SCAN+rVV10", "program": "dft", "energy_above_hull_meV_per_atom": 20, "magnetic_order": "none"}, "notes_on_the_results": {"notes": ["The Born charges, as means over directions and each element's atoms, are 1.10 for Li, 0.68 for H, 4.80 for I and −1.42 for O. A line's dipole needn't follow from the mean Born charges, since their principal values run from 0.21 to 1.79 for H and from −2.25 to −0.79 for O."]}, "run_times": {"this_property": ["r²SCAN+rVV10 finite-difference Γ-point phonons with their ground state (30 atoms, 48 k-points): 9.8 min on 16 vCPUs (Intel Xeon).", "r²SCAN DFPT permittivity and Born charges with their ground state (30 atoms, 48 k-points, further k-points of its own for the field's response): 25 s on 16 vCPUs (Intel Xeon).", "Together these used 2.7 vCPU-hours."]}}